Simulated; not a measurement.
{"formula": "Ba2CaAl2P4", "space_group": "C2/m", "property": "band gap under pressure", "method": {"name": "r²SCAN+rVV10, from cells of slightly less and more volume with the shape and atoms relaxed, at 0 K", "program": "dft", "known_error": "In our tests of r²SCAN on nine mostly stiff crystals without moments, the gap's dE/d ln V was on average 1.0 eV from the measured one and its dE/dP 7 meV per GPa, though a soft crystal's error per GPa can be many times that."}, "caution": "The crystal's structure or ground state is in some doubt; see the notes after the results.", "values": {"gap_slope_with_pressure_meV_per_GPa": -44.2, "gap_slope_with_log_volume_eV": 2.29, "least_direct_gap_slope_with_log_volume_eV": 2.27, "hydrostatic_bulk_modulus_GPa": 51.9}, "structure": {"cell": {"a": 15.568, "b": 4.015, "c": 7.581, "beta": 109.69}, "sites": [["Ba", "4i", 0.1233, 0, 0.5421], ["Ca", "2a", 0, 0, 0], ["Al", "4i", 0.329, 0, 0.0229], ["P", "4i", 0.2109, 0, 0.1747], ["P", "4i", 0.4723, 0, 0.2469]], "relaxed_in": "r²SCAN+rVV10", "starting_structure": "a calculated one from the Alexandria database"}, "ground_state": {"method": "r²SCAN+rVV10", "program": "dft", "energy_above_hull_meV_per_atom": 6, "band_gap_eV": 0.67, "magnetic_order": "none"}, "notes_on_the_results": {"notes": ["With 2% less and more volume (steps of 0.02 in ln V), and the shape and atoms relaxed, the pressure changes by +1.09 and −0.99 GPa, which is a bulk modulus of 51.9 GPa. Each 1% of volume changes a by 0.42%, b by 0.28% and c by 0.35%, and the angles too.", "The r²SCAN+rVV10 gap changes by −46 meV when squeezed and by +46 meV when stretched, so dE/d ln V is 2.29 eV and dE/dP is −44.2 meV per GPa.", "The least direct gap changes by −46 meV when squeezed and by +45 meV when stretched, so its dE/d ln V is 2.27 eV and its dE/dP is −43.7 meV per GPa.", "The remaining notes are on the crystal's structure and ground state.", "At its size, the gap in r²SCAN+rVV10 is typically 20 to 40% too narrow, by our tests, and can be under half the real one."]}, "run_times": {"this_property": ["r²SCAN+rVV10 relaxation in a fixed cell, 7 runs (9 atoms, 200 k-points): from 9 s (2 steps) to 16 s (5 steps) on 16 vCPUs (AMD EPYC), summing to 93 s.", "r²SCAN+rVV10 single point with band energies, 3 runs (9 atoms, 108 k-points): from 6 s (bands at 46 k-points) to 8 s (bands at 49 k-points) on 16 vCPUs (AMD EPYC), summing to 21 s.", "Together these used 30 vCPU-minutes."]}}